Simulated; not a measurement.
{"formula": "Cs2KScAt6", "space_group": "Fm-3m", "property": "effective masses", "method": {"name": "r²SCAN+rVV10 without spin–orbit coupling or phonons, as the bare bands' conductivity masses, averaged over each edge's carriers at 300 K", "program": "The DFT code and BoltzTraP2 26.3.1", "known_error": "Without spin–orbit coupling, masses in compounds of Tl, Pb, Bi, Po or At can be far off, and in our tests on two lead chalcogenides were about four times the measured ones or more."}, "notes": ["The distance to the next band is the least at one k-point, among the states within 0.1 eV of the edge.", "Spin–orbit coupling on its heavy atoms can change the masses markedly.", "Spin–orbit coupling splits a degenerate valence top, and in our tests on nine cubic crystals made the holes' density-of-states mass 1.8 times lighter.", "The remaining notes are on the crystal's structure and ground state.", "Nearly all the compounds of At from which the hull is built are copies of like elements' compounds, so a missing competing phase is likelier than usual.", "Spin–orbit coupling, left out unless a result names it, is strong in At. In our r²SCAN tests it raised four astatides' formation energies by 0.2 eV per At atom, lowered KAtF₄'s by as much, and narrowed the astatides' gaps by up to 0.9 eV.", "The gap in r²SCAN+rVV10 is typically 20 to 30% too narrow, by our tests.", "With spin–orbit coupling a gap in r²SCAN+rVV10 is usually too narrow, so it needn't be nearer the real one than the gap without."], "structure": {"cell": {"a": 12.578}, "sites": [["Cs", "8c", 0.25, 0.25, 0.25], ["K", "4a", 0, 0, 0], ["Sc", "4b", 0.5, 0.5, 0.5], ["At", "24e", 0.265, 0, 0]], "relaxed_in": "r²SCAN+rVV10", "starting_structure": "a guess, made by putting other elements into another crystal's structure, with its cell estimated from like compounds, by learned potentials and a fit to DFT's volumes"}, "values": {"electron_mass_mₑ": 2.6, "electron_density_of_states_mass_mₑ": 7.4, "effective_density_of_conduction_states_at_300_K_per_cm3": 5e+20, "conduction_bottom_at": "X", "distance_to_the_next_conduction_band_eV": 0.0, "hole_mass_mₑ": 1.3, "hole_density_of_states_mass_mₑ": 4.9, "effective_density_of_valence_states_at_300_K_per_cm3": 2.7e+20, "valence_top_at": "Γ", "distance_to_the_next_valence_band_eV": 0.0}, "ground_state": {"method": "r²SCAN+rVV10", "program": "dft", "energy_above_hull_meV_per_atom": 55, "magnetic_order": "none"}, "notes_on_the_results": {"notes": ["Three bands meet at the valence top, to within 5 meV."]}, "run_times": {"this_property": ["r²SCAN+rVV10 single point with band energies, 3 runs (10 atoms, 3×3×3 k-mesh): from 30 s (bands at 10 k-points) to 58 s (bands at 25 k-points) on 4 vCPUs (Intel Xeon), summing to 2.0 min.", "r²SCAN+rVV10 single point with band energies, 4 runs (10 atoms, 3×3×3 k-mesh): from 24 s (bands at 61 k-points) to 1.8 min (bands at 320 k-points) on 16 vCPUs (Intel Xeon), summing to 4.4 min.", "BoltzTraP2, band interpolation and Boltzmann transport (10 atoms, 9 bands, 217 irreducible k-points): 10 s on 4 vCPUs (AMD EPYC).", "Together these used 79 vCPU-minutes."]}}